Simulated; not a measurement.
{"formula": "ScRu4Sn3", "space_group": "I4/mmm", "property": "Bader charges", "method": {"name": "r²SCAN, with Bader's analysis of the density", "program": "our DFT code", "known_error": "In our tests on over 100 crystals, our DFT code's and VASP's mean charges of an element differed by 0.01 e in the median, and by about 0.3 e at most, in perchlorates, where our DFT code's match a calculation with all the electrons."}, "notes": ["Sites are numbered by element in the order of the structure's list, and are given only where an element's atoms differ by 0.05 e or more.", "A Bader charge is not an oxidation state: in a salt it's usually smaller, and in an alloy it also counts how the atoms share the space.", "Our own script averages the atoms' charges, and gives any maximum of the density on a bond between two like atoms of a non-metal or metalloid to those atoms.", "Electrons between the atoms, as in an electride, count as an atom's unless the density has a maximum there.", "The values leave out spin–orbit coupling."], "values": {"mean_charges_e": {"Sc": 1.56, "Ru": -0.81, "Sn": 0.56}, "charges_of_unlike_sites_e": {"Sn1": 0.41, "Sn2": 0.63}, "mean_basin_volumes_Å3": {"Sc": 9.7, "Ru": 18.3, "Sn": 15.7}}, "structure": {"cell": {"a": 4.514, "c": 12.753}, "sites": [["Sc", "2a", 0, 0, 0], ["Ru", "8g", 0, 0.5, 0.1287], ["Sn", "2b", 0, 0, 0.5], ["Sn", "4e", 0, 0, 0.2469]], "relaxed_in": "r²SCAN", "starting_structure": "a calculated one from the Alexandria database"}, "ground_state": {"method": "r²SCAN", "program": "our DFT code", "energy_above_hull_meV_per_atom": 0, "magnetic_order": "none"}, "run_times": {"this_property": ["Our DFT code, r²SCAN single point with Bader charges (8 atoms, 800 k-points): 23 s on 4 vCPUs (AMD EPYC)."]}}